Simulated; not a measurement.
{"formula": "SrCaRu2Ge2", "space_group": "P4mm", "property": "band gap", "method": {"name": "HSE06, without phonons or spin–orbit coupling", "program": "dft", "known_error": "In our tests HSE06 closed several narrow gaps, of up to 0.3 eV, and an optical one of 0.75 eV. A zero can also be false where the real crystal has a lower symmetry."}, "structure": {"cell": {"a": 4.353, "c": 6.946}, "sites": [["Sr", "1a", 0, 0, 0], ["Ca", "1b", 0.5, 0.5, 0.3769], ["Ru", "2c", 0.5, 0, 0.6711], ["Ge", "1a", 0, 0, 0.5011], ["Ge", "1b", 0.5, 0.5, 0.8461]], "relaxed_in": "r²SCAN", "starting_structure": "a calculated one from the Open Quantum Materials Database"}, "values": {"band_gap_eV": 0.0}, "ground_state": {"method": "r²SCAN", "program": "dft", "energy_above_hull_meV_per_atom": 4, "band_gap_eV": 0.0, "magnetic_order": "none"}, "notes_on_the_results": {"notes": ["The valence and conduction bands overlap, by at least 0.56 eV."]}, "run_times": {"this_property": ["HSE06 single point with band energies (6 atoms, 108 k-points, bands at 4 k-points): 16 s on 16 vCPUs (AMD EPYC)."]}}